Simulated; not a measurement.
{"step": "CH3N(C)CH* → CH3NC* + CH*", "face": "Ru(0001)", "about": "Part of a network of reactions for the thermal atomic layer deposition of Ru on itself. The slab was cut from the crystal at rev-vdW-DF2's lattice (a = 2.711, c = 4.276 Å), and is 6.4 Å thick, with its lowest 50% of atoms held. In rev-vdW-DF2's tests of this slab with Cl, CO and an adatom, a finer k-mesh than the energies' moved an energy of adsorption by up to 0.01 eV (0.5%), a wider cell (where the site was the same) by 0.01 eV (0.6%), and more held layers by 0.07 eV (3.3%), where the percentages are of those energies' mean size.", "method": "Plane-wave PAW DFT in our DFT code. rev-vdW-DF2 made the structures and vibrations, from starts that learned potentials proposed, and r²SCAN+rVV10, optB88-vdW and RPBE are single points on those structures. optB88-vdW is close kin to rev-vdW-DF2, so their agreement shows little, and RPBE has no dispersion, so it binds large fragments too weakly. A star marks what is adsorbed. Each fragment is alone in its cell on a clean face, where a film that grows is crowded and rough. Energies are electronic, with no zero-point energy unless they say so. The slab is Ru64, with its lowest 32 atoms held, in a cell of 1.02 nm² by 25 Å, with a dipole correction. Its k-mesh is 2×2 shifted for structures and 3×3 shifted for energies, which are extrapolated from a Gaussian smearing of 0.2 eV. Each energy had a search for lower electronic states. rev-vdW-DF2's also tested for a magnet, and the other methods have spin only where it found one. Wavenumbers are with the slab held still, so by the reduced mass the stretch of a bond to one of its atoms is too low, by up to about half where that atom is much the lighter. Reactants and products are each at their lowest found, and apart, from runs that aren't among those timed here. Atoms count as bonded within 1.22 times the sum of their covalent radii plus 0.1 Å, and hollows of different stacking aren't told apart.", "search": "The learned potential PET-MAD began 18 scans and 40 guesses with the bonds half made, and refined the lowest, which it also tried at 24 other places. Another learned potential climbed from 32 copies of the lowest tops. DFT tried 2 of the lowest paths, and a lower one may exist. Moves between sites and conformers are taken to be faster than the step. One calculator jumped between all these structures, which is the likely cause of any warning on its trajectory's energy.", "known_errors": ["Against 15 barriers of small molecules on Ru, Rh, Ir and NiAl, derived from measurements (three are those of functionals that match molecular beams, one of them RPBE), the mean absolute error was 0.41 eV (46% of the mean size) in rev-vdW-DF2, 0.50 (55%) in r²SCAN+rVV10, 0.35 (39%) in optB88-vdW and 0.16 (18%) in RPBE. On average rev-vdW-DF2 put the 7 from the gas 0.56 eV (77%) too low, the 5 splittings on the surface 0.29 eV (31%) too low and the 3 recombinations 0.28 eV (22%) too high. In rev-vdW-DF2, 29 differences between them of over 0.2 eV (0.87 on average) were 58% off, and 86% had the right sign. So rev-vdW-DF2 missed our pass mark (0.2 eV and 25%, with differences under 50% off and 85% right in sign). RPBE met it. Trends between faces are barely tested. No measured case had a halogen, a precursor or a large ligand, or was on Mo or a silicide.", "A random 162 steps were searched again on PET-MAD alone, about three times as hard and from another seed. In rev-vdW-DF2 its top was over 0.1 eV lower (about 14% of a typical barrier) in 24, and that much higher in 11. Only 10 of the lower ones were converged saddles that lead to the products, and those were at most 0.5 eV lower.", "As a test of the program alone, VASP made r²SCAN+rVV10 single points on the same structures for 1099 steps of smaller fragments without spin. Its barriers differed from our DFT code's by a mean 0.004 eV (0.6% of their mean size), and by at most 0.03."], "outcome": "The top is a saddle that was converged on DFT's forces, with a negative curvature along its mode. DFT relaxations from its two sides gave the structures before and after it. Those could stop at 0.05 eV/Å, so either may be a shelf and no true minimum.", "top_above_the_reactants_eV": {"rev-vdW-DF2": 0.43, "r²SCAN+rVV10": 0.46, "optB88-vdW": 0.43, "RPBE": 0.44, "range": "0.03 eV, 7% of their mean size (0.03 eV without RPBE)"}, "reaction_energy_eV": {"rev-vdW-DF2": -0.71, "r²SCAN+rVV10": -0.79, "optB88-vdW": -0.76, "RPBE": -0.81, "range": "0.10 eV, 13% of their mean size (0.08 eV without RPBE)", "signs": "agree"}, "rates": {"about": "By transition-state theory, at kT/h over the highest in free energy of the top and the two sides, with no tunnelling, diffusion or count of equivalent paths. Where two fragments meet, a constant is per site, and is to be multiplied by both coverages. The adsorbate's atoms vibrate harmonically on a rigid slab, with imaginary modes and those under 50 cm⁻¹ raised to that, which understates the entropy of what is loosely bound.", "°C": [200, 300, 400], "forward": {"rev-vdW-DF2_zero_point_change_to_the_top_eV": -0.09, "rev-vdW-DF2_prefactor_over_the_top_at_300_°C_per_s": "9.5e+12", "log10_rate_constant_per_s": {"rev-vdW-DF2": [9.2, 9.9, 10.5], "r²SCAN+rVV10": [8.9, 9.7, 10.2], "optB88-vdW": [9.2, 9.9, 10.5], "RPBE": [9.2, 9.9, 10.4], "range": [0.3, 0.2, 0.3], "range_without_RPBE": [0.3, 0.2, 0.3]}}, "backward": {"rev-vdW-DF2_zero_point_change_to_the_top_eV": 0.01, "rev-vdW-DF2_prefactor_over_the_top_at_300_°C_per_s": "2.2e+12", "log10_rate_constant_per_s": {"rev-vdW-DF2": [0.1, 2.3, 3.7], "r²SCAN+rVV10": [-1.1, 1.2, 2.9], "optB88-vdW": [-0.5, 1.8, 3.4], "RPBE": [-1.0, 1.3, 3.0], "range": [1.2, 1.1, 0.8], "range_without_RPBE": [1.2, 1.1, 0.8]}}}, "in_rev-vdW-DF2": {"apart": {"CH3N(C)CH*": "C to 3 Ru; N to 1 Ru; C to 2 Ru", "CH*": "C to 3 Ru", "CH3NC*": "C to 3 Ru; N to 1 Ru"}, "along_the_path": {"before": {"eV_against_the_top_on_the_structures_mesh": -0.43, "parting_N2–C3_Å": 1.42, "bonded": "C to 3 Ru; N to 1 Ru; C to 2 Ru"}, "top": {"eV_against_the_top_on_the_structures_mesh": 0.0, "parting_N2–C3_Å": 1.83, "bonded": "C to 3 Ru (×2); N to 1 Ru"}, "after": {"eV_against_the_top_on_the_structures_mesh": -0.8, "parting_N2–C3_Å": 2.69, "bonded": "C to 3 Ru (×2); N to 1 Ru"}}, "at_the_top": {"bonds_to_the_slab_Å": {"C1–Ru(s)": [2.0, 2.04, 2.11], "N2–Ru(s)": [2.16], "C3–Ru(s)": [2.0, 2.1, 2.22]}, "own_bonds_Å": {"C1–N2": 1.35, "N2–C3": 1.83, "C3–H4": 1.1, "N2–C5": 1.46, "C5–H6": 1.1, "C5–H7": 1.1, "C5–H8": 1.1}, "bader_charge_e": -0.81, "bader_charges_e": {"C1": 0.02, "N2": -0.98, "C3": -0.36, "H4": 0.08, "C5": 0.33, "H6": 0.04, "H7": 0.03, "H8": 0.04}, "work_function_eV": {"clean": 5.3, "with_it": 4.6}, "d_band_centre_of_the_bonded_atoms_when_clean_eV": -1.46, "largest_move_of_a_slab_atom_Å": 0.12, "wavenumbers_cm-1": "484i 123 148 167 297 313 361 386 448 545 594 605 892 979 1068 1107 1266 1389 1414 1424 2910 2941 2986 3023", "structure_Å": "C1 0.00 0.00 1.29; N2 1.02 -0.39 2.09; C3 2.66 0.04 1.41; H4 3.21 -0.15 2.36; C5 0.91 -1.38 3.16; H6 0.28 -2.23 2.85; H7 1.92 -1.75 3.39; H8 0.48 -0.90 4.05; Ru(s) 1.41 -0.94 0.04; Ru(s) 0.01 1.58 0.06; Ru(s) -1.37 -0.91 0.10; Ru(s) 4.14 -0.90 0.06; Ru(s) 2.75 1.54 0.09"}}, "run_times": ["a search for a fragment's poses with the learned potential PET-MAD (72 atoms): 305 s on 16 vCPUs (AMD EPYC).", "a search for a step's saddles with the learned potential PET-MAD (72 atoms): 317 s on 16 vCPUs (AMD EPYC).", "rev-vdW-DF2 search for a saddle and its ends in our DFT code, with the learned potential PET-MAD choosing the steps (72 atoms): 436 s on 16 vCPUs (AMD EPYC).", "rev-vdW-DF2 relaxation of a slab in our DFT code (64 atoms): 29 s on 16 vCPUs (AMD EPYC).", "rev-vdW-DF2 single point on a slab in our DFT code, with a search for lower electronic states, 3 runs (64 to 72 atoms): 18 to 319 s each on 16 vCPUs (AMD EPYC).", "r²SCAN+rVV10 single point on a slab in our DFT code, with a search for lower electronic states, 2 runs (64 to 72 atoms): 115 to 565 s each on 16 vCPUs (AMD EPYC, Intel Xeon).", "optB88-vdW single point on a slab in our DFT code, with a search for lower electronic states, 2 runs (64 to 72 atoms): 35 to 61 s each on 16 vCPUs (AMD EPYC).", "RPBE single point on a slab in our DFT code, with a search for lower electronic states, 2 runs (64 to 72 atoms): 31 to 39 s each on 16 vCPUs (AMD EPYC).", "searches for saddles and their ends with a learned potential, and not DFT (72 atoms): 15 s on one shared H100.", "rev-vdW-DF2 force constants of an adsorbate by finite differences in our DFT code, 2 runs (72 atoms): 361 to 760 s each on 16 vCPUs (AMD EPYC, Intel Xeon)."]}